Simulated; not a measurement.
{"material": "amorphous SiO₂/largely crystalline HfO₂ with an oxide layer of 75% Rb and 25% Ti", "family": "dipole layers between amorphous silica and largely crystalline hafnia", "design": {"dopant": "Ti", "codopant": "Rb", "share": 75}, "added_cations_1e14_per_cm2": {"Rb": 5.44, "Ti": 1.81}, "method": "Learned potentials made this structure. NEP89 quenched the two films, and PET-MAD relaxed them, and then, with every mass set to 25 u, melted the middle of the stack at 5000 K, held it at 3200 K for 4.5 ps, cooled it to 1400 K in 9 ps and then to 100 K, and relaxed it. r²SCAN at 500 eV (PAW, Γ point, dipole correction) then relaxed it for up to 12 steps, towards 0.12 eV/Å. Atoms tagged 0 stayed where the potentials put them, and those tagged 2 moved as one body. The undoped stacks' and crystalline oxides' values were calculated beforehand in the DFT code, with the same PAW files. A threshold shift is the vacuum step of a blank, which is the same stack with a layer of HfO₂, less this stack's.", "check_against_measurements": "This method missed its check: for six elements, differences between mean shifts were 0.32 V off, where 0.25 was allowed and predicting no change gives 0.44. That supports a large change's direction, and not its size. The other quantities are unchecked. No measured shift was compared for Rb. Measured with Ti alone, in other stacks: about +0.25 V for 1 nm of its oxide (Maeng et al., Applied Physics Letters 96, 082905, 2010).", "limits": "There is no silicon channel, gate metal or fixed charge, and the layer was put at the interface by hand. The potentials have no explicit long-range electrostatics. PET-MAD's energies favour large dipoles more than r²SCAN's do, so it probably exaggerates differences between layers. The slab's free faces can set its gap. The melt's height is fixed by an assumed volume for each oxide, which the added thickness mostly repeats.", "note": "This is one small glass. Its step scatters from glass to glass by 0.6 to 1.2 V, depending on the layer, so only the mean of many is a prediction. A state's shares are as the DFT code divides it among the atoms, and another division would give other shares.", "zero_of_the_shifts": "The blank only adds HfO₂ to HfO₂, which should shift nothing, yet its vacuum step lies 0.26 ± 0.05 V from that of the stack with no layer, for an unknown cause. So the zero of these shifts is unsure by about that much, and those from the blank were mostly more negative than the measured ones.", "threshold_shift_of_all_cells_V": {"mean": -1.564, "standard_error": 0.106, "cells": 126, "mean_from_the_stack_with_no_layer": -1.302}, "r2SCAN": {"vacuum_step_hafnia_less_silica_eV": 3.483, "slab_gap_eV": 0.859, "highest_filled_state_shares": {"Si": 0.0, "O": 0.96, "Hf": 0.04, "Rb": 0.0, "Ti": 0.0}, "lowest_empty_state_shares": {"Si": 0.32, "O": 0.64, "Hf": 0.0, "Rb": 0.04, "Ti": 0.0}, "threshold_shift_V": -4.731, "largest_force_left_eV_per_angstrom": 0.109, "dopants": {"Rb": {"effective_coordination_number": 4.81, "oxygen_bond_angstrom": 2.839, "share_of_its_oxygens_on_Si": 0.67, "share_of_its_oxygens_on_Hf": 0.37}, "Ti": {"effective_coordination_number": 4.62, "oxygen_bond_angstrom": 1.897, "share_of_its_oxygens_on_Si": 0.2, "share_of_its_oxygens_on_Hf": 0.8}}, "Si_O_Si_bridges": 45, "oxygens_on_one_Si": 6, "O_O_bonds": 0}, "structure_from_the_learned_potentials": {"cell_angstrom": [10.5, 10.5, 29.0], "elements": "Si O O O O O O Si O Si O O Si O Si Si O O O O O O O Si O Si Si Si O Si O O Si O Si O O O Si Si O O O O O O Si Si O O O O O O Si Si O O O O O Si Si O O O O Si O Si O Si Hf O O Hf O O Hf Hf Hf O O Hf O O Hf O O O O O O Hf Hf O O Hf O O O O O O O O Hf O O Hf O O Hf Hf O O Hf O O O O O O Hf O Hf O O O Hf O O O Hf Hf Hf Hf O O O O O Hf Hf O Rb O O Rb O Rb O O Rb Rb Rb O Ti Ti", "tags": "111010101010111010011001010101100011111010010110000111001101001101000001211112221112221121212212111211121112221221221211222121111212212121212222111111111111111", "positions_angstrom": [[8.436, 3.72, 11.348], [2.723, 10.02, 11.015], [1.984, 7.462, 11.48], [4.388, 4.452, 5.957], [4.281, 7.964, 10.206], [7.135, 4.186, 5.89], [1.019, 2.941, 9.326], [8.097, 5.47, 6.266], [7.656, 2.389, 11.8], [2.338, 1.19, 5.702], [6.491, 1.305, 9.694], [5.652, 2.505, 7.335], [5.744, 7.725, 9.511], [6.699, 6.413, 9.914], [1.438, 6.156, 12.305], [0.326, 8.301, 8.327], [8.729, 7.891, 11.472], [5.387, 7.601, 7.935], [7.51, 8.94, 6.868], [6.848, 10.46, 12.253], [2.398, 6.012, 13.61], [2.685, 3.723, 7.67], [7.8, 0.941, 7.459], [1.015, 3.277, 10.953], [9.202, 10.196, 5.313], [7.308, 0.883, 11.105], [0.176, 9.542, 5.644], [3.391, 7.048, 14.509], [9.549, 5.746, 5.565], [3.141, 1.157, 11.058], [10.375, 6.422, 12.78], [5.148, 8.707, 5.673], [6.307, 1.23, 8.106], [0.181, 9.492, 7.258], [2.73, 8.492, 10.44], [6.379, 5.379, 14.832], [9.472, 8.359, 9.174], [7.729, 7.182, 13.639], [7.291, 5.206, 9.002], [5.132, 10.328, 5.929], [5.593, 2.988, 15.5], [1.743, 5.409, 5.729], [5.978, 4.854, 8.171], [1.767, 1.996, 11.593], [0.517, 6.892, 7.536], [3.28, 1.674, 9.469], [6.303, 6.932, 14.459], [0.481, 6.482, 5.962], [0.49, 7.967, 5.177], [2.345, 2.781, 5.244], [3.814, 0.568, 5.384], [6.848, 8.878, 9.778], [1.727, 8.49, 9.146], [9.985, 3.313, 11.412], [2.765, 4.144, 6.099], [6.256, 7.944, 6.604], [7.927, 4.001, 9.837], [8.215, 5.127, 12.126], [8.501, 5.274, 7.841], [4.331, 1.504, 11.968], [6.557, 0.323, 5.266], [7.849, 10.387, 6.197], [8.742, 6.64, 12.511], [8.688, 0.042, 10.491], [1.267, 0.123, 5.072], [1.596, 4.757, 11.414], [5.297, 0.058, 7.555], [2.272, 2.344, 8.415], [1.971, 1.234, 7.285], [5.749, 4.013, 6.781], [7.004, 6.656, 5.986], [8.409, 8.944, 10.276], [10.013, 2.132, 23.493], [6.311, 8.6, 18.387], [7.293, 3.886, 20.206], [0.236, 5.752, 19.732], [1.241, 9.429, 17.816], [3.616, 3.881, 23.919], [2.173, 7.379, 22.398], [4.764, 5.629, 23.486], [0.822, 1.97, 19.774], [6.126, 0.469, 16.429], [1.826, 7.309, 20.293], [10.012, 5.631, 23.501], [6.013, 5.63, 21.901], [6.055, 0.379, 23.867], [8.481, 3.488, 18.416], [1.99, 3.774, 20.243], [8.864, 7.382, 23.928], [0.483, 10.389, 15.611], [8.867, 0.388, 23.928], [9.914, 7.694, 19.528], [8.865, 3.88, 23.923], [4.762, 9.127, 23.491], [1.0, 9.109, 19.798], [0.763, 9.124, 21.916], [9.073, 5.559, 18.465], [6.001, 5.524, 19.763], [6.614, 5.959, 17.746], [0.806, 3.883, 23.866], [7.133, 0.786, 20.049], [8.505, 1.517, 17.682], [9.98, 3.564, 19.746], [3.291, 9.128, 22.104], [4.32, 6.311, 18.871], [0.753, 1.945, 17.799], [8.156, 7.446, 18.488], [8.543, 2.132, 22.104], [0.807, 0.381, 23.866], [7.429, 7.381, 22.394], [8.275, 3.932, 16.379], [3.615, 7.379, 23.918], [10.014, 9.131, 23.503], [3.097, 4.656, 18.803], [8.542, 9.133, 22.117], [3.287, 5.63, 22.102], [6.97, 10.498, 18.141], [0.77, 2.13, 21.91], [4.638, 4.009, 20.094], [2.083, 0.366, 20.308], [0.761, 5.634, 21.914], [3.294, 2.128, 22.109], [6.056, 3.886, 23.866], [5.759, 2.308, 19.872], [3.616, 0.377, 23.922], [4.583, 1.758, 16.774], [3.496, 3.392, 17.409], [4.906, 1.031, 18.646], [4.839, 7.145, 13.63], [7.43, 0.382, 22.4], [7.282, 7.056, 20.236], [8.541, 5.632, 22.113], [6.055, 7.376, 23.862], [4.945, 7.549, 17.289], [7.426, 3.883, 22.394], [10.156, 0.271, 17.433], [4.762, 2.13, 23.498], [6.358, 3.249, 18.051], [6.016, 2.136, 21.916], [3.784, 6.395, 15.915], [0.806, 7.382, 23.876], [6.016, 9.126, 21.909], [2.178, 3.879, 22.393], [2.179, 0.378, 22.395], [6.219, 7.919, 15.699], [9.722, 2.782, 7.27], [10.172, 0.24, 19.546], [8.629, 9.302, 17.631], [7.879, 1.432, 14.647], [2.574, 8.46, 14.641], [1.16, 3.884, 15.882], [3.127, 0.769, 15.825], [3.648, 8.964, 17.106], [0.386, 9.728, 13.0], [4.712, 3.938, 13.06], [4.894, 10.081, 13.863], [1.392, 5.49, 18.204], [2.246, 9.707, 16.156], [6.549, 4.311, 16.35]]}, "structure_after_r2SCAN": {"cell_angstrom": [10.5, 10.5, 29.0], "elements": "Si O O O O O O Si O Si O O Si O Si Si O O O O O O O Si O Si Si Si O Si O O Si O Si O O O Si Si O O O O O O Si Si O O O O O O Si Si O O O O O Si Si O O O O Si O Si O Si Hf O O Hf O O Hf Hf Hf O O Hf O O Hf O O O O O O Hf Hf O O Hf O O O O O O O O Hf O O Hf O O Hf Hf O O Hf O O O O O O Hf O Hf O O O Hf O O O Hf Hf Hf Hf O O O O O Hf Hf O Rb O O Rb O Rb O O Rb Rb Rb O Ti Ti", "tags": "111010101010111010011001010101100011111010010110000111001101001101000001211112221112221121212212111211121112221221221211222121111212212121212222111111111111111", "positions_angstrom": [[8.449, 3.626, 11.334], [2.708, 9.994, 10.954], [2.013, 7.403, 11.438], [4.388, 4.452, 5.957], [4.293, 7.948, 10.19], [7.135, 4.186, 5.89], [1.01, 2.882, 9.307], [8.097, 5.47, 6.266], [7.62, 2.328, 11.794], [2.338, 1.19, 5.702], [6.494, 1.294, 9.678], [5.652, 2.505, 7.335], [5.758, 7.702, 9.522], [6.688, 6.371, 9.921], [1.481, 6.077, 12.262], [0.326, 8.301, 8.327], [8.72, 7.846, 11.494], [5.387, 7.601, 7.935], [7.51, 8.94, 6.868], [6.864, 10.286, 12.15], [2.487, 5.765, 13.474], [2.685, 3.723, 7.67], [7.8, 0.941, 7.459], [1.013, 3.216, 10.938], [9.202, 10.196, 5.313], [7.298, 0.833, 11.101], [0.176, 9.542, 5.644], [3.518, 6.668, 14.494], [9.549, 5.746, 5.565], [3.194, 1.108, 11.028], [10.436, 6.392, 12.743], [5.148, 8.707, 5.673], [6.307, 1.23, 8.106], [0.181, 9.492, 7.258], [2.732, 8.457, 10.422], [6.646, 4.936, 14.827], [9.495, 8.354, 9.201], [7.784, 6.976, 13.679], [7.297, 5.17, 9.024], [5.132, 10.328, 5.929], [5.69, 2.551, 15.55], [1.743, 5.409, 5.729], [5.978, 4.854, 8.171], [1.864, 2.002, 11.577], [0.517, 6.892, 7.536], [3.306, 1.671, 9.436], [6.414, 6.491, 14.529], [0.481, 6.482, 5.962], [0.49, 7.967, 5.177], [2.345, 2.781, 5.244], [3.814, 0.568, 5.384], [6.888, 8.829, 9.728], [1.75, 8.463, 9.105], [9.977, 3.125, 11.374], [2.765, 4.144, 6.099], [6.256, 7.944, 6.604], [7.937, 3.929, 9.805], [8.318, 5.072, 12.023], [8.501, 5.274, 7.841], [4.438, 1.356, 11.893], [6.557, 0.323, 5.266], [7.849, 10.387, 6.197], [8.798, 6.569, 12.521], [8.695, 0.042, 10.452], [1.267, 0.123, 5.072], [1.508, 4.736, 11.274], [5.297, 0.058, 7.555], [2.272, 2.344, 8.415], [1.971, 1.234, 7.285], [5.749, 4.013, 6.781], [7.004, 6.656, 5.986], [8.416, 8.932, 10.328], [10.065, 1.357, 23.573], [6.332, 7.96, 18.467], [7.359, 3.114, 20.295], [0.242, 5.065, 19.864], [1.31, 8.745, 17.879], [3.667, 3.106, 24.0], [2.225, 6.605, 22.478], [4.816, 4.854, 23.566], [0.903, 1.241, 19.88], [6.194, -0.043, 16.415], [1.852, 6.541, 20.35], [10.063, 4.856, 23.582], [6.065, 4.855, 21.981], [6.107, -0.396, 23.947], [8.568, 2.774, 18.53], [2.082, 2.97, 20.321], [8.916, 6.608, 24.008], [0.567, 9.813, 15.704], [8.919, -0.387, 24.008], [9.948, 7.003, 19.599], [8.916, 3.105, 24.003], [4.814, 8.352, 23.572], [1.055, 8.38, 19.883], [0.815, 8.35, 21.996], [9.046, 4.855, 18.617], [6.09, 4.765, 19.818], [6.67, 5.389, 17.712], [0.858, 3.108, 23.946], [7.189, 0.104, 20.027], [8.546, 0.843, 17.698], [10.037, 2.847, 19.853], [3.343, 8.353, 22.184], [4.425, 5.611, 18.918], [0.788, 1.257, 17.9], [8.188, 6.788, 18.587], [8.594, 1.358, 22.184], [0.859, -0.394, 23.946], [7.48, 6.607, 22.475], [8.404, 3.316, 16.463], [3.667, 6.604, 23.999], [10.066, 8.356, 23.583], [3.134, 4.005, 18.956], [8.594, 8.359, 22.197], [3.339, 4.855, 22.183], [6.984, 9.845, 18.136], [0.822, 1.355, 21.991], [4.7, 3.307, 20.185], [2.141, -0.387, 20.373], [0.813, 4.859, 21.994], [3.346, 1.354, 22.19], [6.108, 3.111, 23.947], [5.816, 1.604, 19.986], [3.668, -0.397, 24.003], [4.696, 1.285, 16.837], [3.538, 2.86, 17.472], [4.969, 0.445, 18.646], [4.983, 6.71, 13.636], [7.481, -0.392, 22.48], [7.301, 6.33, 20.304], [8.592, 4.858, 22.193], [6.107, 6.601, 23.942], [4.99, 6.918, 17.381], [7.478, 3.108, 22.474], [10.196, -0.423, 17.54], [4.814, 1.355, 23.579], [6.41, 2.744, 18.112], [6.068, 1.361, 21.996], [3.843, 5.877, 15.838], [0.857, 6.607, 23.956], [6.068, 8.351, 21.989], [2.229, 3.104, 22.474], [2.23, -0.396, 22.476], [6.244, 7.426, 15.791], [9.684, 2.778, 7.416], [10.222, -0.492, 19.622], [8.656, 8.626, 17.671], [8.02, 1.008, 14.815], [2.745, 8.089, 14.632], [1.141, 3.246, 16.076], [3.227, 0.264, 15.924], [3.729, 8.366, 17.173], [0.607, 9.532, 13.169], [4.664, 3.626, 13.351], [5.035, 9.709, 13.938], [1.387, 4.75, 18.334], [2.351, 9.19, 16.285], [6.713, 3.824, 16.422]]}, "run_times": ["melt and quench of 2 cells with the learned potential PET-MAD, 64 runs (159 atoms): 2,963 to 5,869 s each on 4 vCPUs (AMD EPYC, Intel Xeon).", "r²SCAN relaxation, 126 runs (159 atoms): 98 to 1,283 s each on 16 vCPUs (AMD EPYC, Intel Xeon).", "HSE06 single point, 4 runs (159 atoms): 597 to 708 s each on 16 vCPUs (AMD EPYC)."]}